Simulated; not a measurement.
{"material": "Ba on GaAs(110)", "family": "semiconductors under one contact", "design": {"semiconductor": "GaAs", "face": "(110)", "contact": "Ba"}, "name": "Ba on GaAs(110)", "semiconductor": "GaAs", "semiconductor_face": "(110)", "contact": "Ba", "contact_structure": "bcc", "contact_space_group": "Im-3m", "spin": "none, so any magnetic order is left out", "terminating_element": null, "segregated_element": null, "method": "Periodic cells of alternating semiconductor and contact, each with two interfaces and its own orientation of the contact, which takes the strain. The learned potential PET-MAD chose each cell's endings and arrangement. Our DFT code then relaxed all but the semiconductor's middle in r²SCAN (PAW, 480 eV). A barrier joins r²SCAN's Fermi level to the bulk's HSE06 band edges through the electrostatic potential in that middle, with spin–orbit coupling in the valence edge. It and the interface energy are means of the cell's two interfaces. The interface energy is against the bulk semiconductor and the strained contact, whose strain energy is the learned potential's, at the chemical potentials given, which are in the middle of any range that is left free, and against the pure element for any added atoms. That with no reservoir has each cell at the potentials that favour it least, of those that the two crystals allow. A relaxation has settled once its forces are under 0.12 eV/Å and the next step promises under 0.03 eV, or once they are under 0.35 eV/Å and two steps have gained under 0.03 eV.", "check_against_measurements": {"summary": "The calculated electron barriers were compared with 84 published values, for cleanly laid metals and a few silicides on 16 semiconductors, and their difference between two semiconductors under one contact was 0.42 eV off (root mean square), or 0.38 eV without two partly finished cases. Diamond, SiC, GaN and ZnO were then set aside, as their barriers had been 0.6 to 1.2 eV off in separate checks of changing the contact, and on the other eleven it was 0.30 eV off, against 0.58 eV for predicting none, with barriers that were 0.16 eV too low on average, and nearly 0.4 eV on ZnS, ZnTe and CdTe. The difference between two contacts on one III–V crystal was worse than predicting none, and so was that between two nitrides or other such compounds on Si or Ge. On Ge, counting a later comparison, six of the seven contacts that were calculated under 0.35 eV measure 0.49 to 0.60. The ordered alloys, InAs, GaSb, AlSb, AlP, BP, BAs, BeTe, CdSe, the polar faces of CdS, compound contacts on any of these but Si and Ge, hole barriers, interface energies and the effect of changing the face are unchecked.", "properties": {"electron barrier": {"bar": "missed, with an error in a change of 0.42 eV, against a bar of 0.40 and 1.50 for predicting no change, once two partly finished cases are counted", "least_change_taken_as_resolved": "0.45 eV"}}, "failed": {"a barrier's change between two contacts on one III–V crystal": "an error in a change of 0.22 eV, against a bar of 0.40 and 0.17 for predicting no change", "a barrier's change between two nitrides or other such compounds on Si or Ge": "an error in a change of 0.36 eV, against a bar of 0.40 and 0.26 for predicting no change"}}, "notes": ["arsenic's chemical potential is against its layers as r²SCAN relaxed them, which lie much further apart than in grey arsenic", "every interface is clean and at 0 K; the search lets the outer 3 to 4 Å of each crystal mix, which for a reactive metal can take up most or all of the contact, as that may be only 11 Å thick", "the search is short and can miss the lowest arrangement, and the barriers have no image lowering or band bending", "the k-mesh is shifted to leave out the zone's centre, so states at a band's very edge aren't sampled; a negative barrier means that the Fermi level lies in the band, and its size is rough", "VASP supplied the band edges' small steps from the k-mesh to the true extrema, and the spin–orbit shift"], "caution": "Some of these results are doubtful; see the notes after them.", "electron_barrier_eV": 0.64, "hole_barrier_eV": 0.58, "hse06_band_gap_eV": 1.23, "interface_energy_J_per_m2": -2.13, "interface_energy_with_no_reservoir_J_per_m2": -1.96, "values_are": "means over the cells", "cells_without_a_result": 0, "barrier_standard_error_eV": 0.1, "barrier_standard_error_is": "from the 0.14 eV by which such a contact's cells usually scatter", "chemical_potentials_against_the_elements_eV": {"Ga": -0.45, "As": -0.45, "Ba": 0.0}, "cells": [{"contact_face": "(110)", "contact_strains_percent": [-3.1, -3.1], "area_angstrom2": 68.2, "formula": "As39Ba22Ga35", "electron_barrier_eV": 0.67, "hole_barrier_eV": 0.55, "interface_energy_J_per_m2": -2.2, "rough_electron_barriers_at_the_semiconductors_upper_and_lower_faces_from_the_field_in_its_middle_eV": [0.74, 0.61], "depth_of_the_deepest_atom_whose_bonding_differs_from_the_bulks_angstrom": 3.9, "k_mesh": [4, 4, 1], "largest_force_eV_per_angstrom": 0.129, "relaxation_settled": true, "thickest_mixed_layer_angstrom": 5.3, "contact_atoms": 22, "contact_atoms_over_3.6_angstrom_from_the_semiconductors": 3, "structure_from_the_learned_potential": {"lattice_angstrom": [[4.01, 5.671, 0.0], [-8.019, 5.671, 0.0], [-2.045, 1.783, 41.704]], "species": ["As", "As", "As", "Ba", "Ba", "Ba", "Ba", "As", "Ga", "Ba", "As", "As", "Ga", "Ga", "Ga", "Ga", "Ga", "Ga", "As", "As", "As", "Ga", "As", "Ga", "As", "Ga", "As", "Ga", "As", "Ga", "As", "Ga", "As", "Ga", "As", "Ga", "As", "Ga", "As", "Ga", "As", "Ga", "As", "Ga", "As", "Ga", "As", "Ga", "As", "Ga", "As", "Ga", "As", "Ga", "As", "Ga", "As", "Ga", "As", "Ga", "As", "Ga", "As", "As", "As", "As", "Ga", "Ga", "Ga", "Ga", "Ga", "Ga", "As", "As", "Ba", "Ba", "As", "Ba", "Ba", "Ba", "Ga", "As", "As", "As", "Ba", "Ba", "Ba", "Ba", "Ba", "Ba", "Ba", "Ba", "Ba", "Ba", "Ba", "Ba"], "cartesian_positions_angstrom": [[1.838, 5.478, -15.99], [-2.521, 8.431, -15.622], [-1.877, 4.42, -14.379], [1.059, 3.54, -13.449], [0.184, 7.486, -13.668], [-7.656, 5.272, -13.836], [-3.553, 6.925, -12.807], [2.211, 5.978, -11.56], [-1.595, 9.56, -11.598], [-1.727, 3.824, -10.877], [-6.1, 7.36, -10.346], [-1.582, 7.27, -10.244], [-3.576, 10.903, -10.386], [-4.498, 5.539, -9.981], [0.757, 6.457, -9.602], [-6.026, 8.52, -8.106], [-2.029, 8.475, -8.057], [-2.199, 2.637, -8.043], [-4.0, 9.935, -8.114], [0.022, 4.353, -8.134], [-4.053, 4.285, -7.951], [-4.01, 5.671, -6.015], [-2.005, 7.088, -6.015], [0.0, 0.0, -6.015], [-6.015, 7.088, -6.015], [0.0, 5.671, -6.015], [-2.005, 1.418, -6.015], [-2.005, 8.506, -4.01], [-4.01, 4.253, -4.01], [2.005, 2.835, -4.01], [-4.01, 9.924, -4.01], [-2.005, 2.835, -4.01], [0.0, 4.253, -4.01], [-4.01, 5.671, -2.005], [-2.005, 7.088, -2.005], [0.0, 0.0, -2.005], [-6.015, 7.088, -2.005], [0.0, 5.671, -2.005], [-2.005, 1.418, -2.005], [-2.005, 8.506, 0.0], [-4.01, 4.253, 0.0], [2.005, 2.835, 0.0], [-4.01, 9.924, 0.0], [-2.005, 2.835, 0.0], [0.0, 4.253, 0.0], [-4.01, 5.671, 2.005], [-2.005, 7.088, 2.005], [0.0, 0.0, 2.005], [-6.015, 7.088, 2.005], [0.0, 5.671, 2.005], [-2.005, 1.418, 2.005], [-2.005, 8.506, 4.01], [-4.01, 4.253, 4.01], [2.005, 2.835, 4.01], [-4.01, 9.924, 4.01], [-2.005, 2.835, 4.01], [0.0, 4.253, 4.01], [-4.01, 5.671, 6.015], [-2.005, 7.088, 6.015], [0.0, 0.0, 6.015], [-6.015, 7.088, 6.015], [0.0, 5.671, 6.015], [-2.005, 1.418, 6.015], [-3.97, 9.911, 8.034], [-0.046, 4.357, 8.114], [-3.961, 4.377, 8.082], [-1.989, 8.29, 8.066], [-6.003, 8.49, 8.1], [-2.016, 2.844, 8.072], [-0.534, 6.536, 9.528], [-3.501, 6.607, 9.499], [-4.183, 11.056, 10.215], [-5.965, 7.095, 10.223], [1.834, 7.158, 10.265], [-5.217, 4.007, 10.914], [0.037, 3.681, 11.351], [-2.048, 6.118, 11.577], [-4.341, 7.636, 13.106], [-4.159, 11.287, 13.45], [0.358, 7.517, 13.329], [1.002, 4.327, 14.621], [-5.188, 4.703, 14.342], [-0.829, 2.61, 14.911], [-4.99, 9.576, 16.218], [1.543, 6.486, 17.219], [-2.42, 4.918, 16.21], [-2.103, 8.831, 16.96], [-6.578, 6.947, 16.75], [-0.912, 6.964, 20.669], [-4.828, 5.523, 20.827], [-4.769, 9.672, 19.831], [-0.736, 2.729, 20.817], [-2.899, 8.195, 24.336], [-6.504, 7.042, 25.425], [1.492, 5.449, 23.848], [-2.721, 4.298, 24.833]]}, "structure_relaxed_in_r2scan": {"lattice_angstrom": [[4.01, 5.671, 0.0], [-8.019, 5.671, 0.0], [-2.003, 1.792, 41.825]], "species": ["As", "As", "As", "Ba", "Ba", "Ba", "Ba", "As", "Ga", "Ba", "As", "As", "Ga", "Ga", "Ga", "Ga", "Ga", "Ga", "As", "As", "As", "Ga", "As", "Ga", "As", "Ga", "As", "Ga", "As", "Ga", "As", "Ga", "As", "Ga", "As", "Ga", "As", "Ga", "As", "Ga", "As", "Ga", "As", "Ga", "As", "Ga", "As", "Ga", "As", "Ga", "As", "Ga", "As", "Ga", "As", "Ga", "As", "Ga", "As", "Ga", "As", "Ga", "As", "As", "As", "As", "Ga", "Ga", "Ga", "Ga", "Ga", "Ga", "As", "As", "Ba", "Ba", "As", "Ba", "Ba", "Ba", "Ga", "As", "As", "As", "Ba", "Ba", "Ba", "Ba", "Ba", "Ba", "Ba", "Ba", "Ba", "Ba", "Ba", "Ba"], "cartesian_positions_angstrom": [[1.767, 5.373, -15.968], [-2.479, 8.333, -15.699], [-1.959, 4.385, -14.255], [0.926, 3.509, -13.265], [0.114, 7.364, -13.656], [-7.702, 5.169, -13.921], [-3.627, 6.911, -12.862], [2.296, 6.015, -11.559], [-1.714, 9.482, -11.665], [-2.041, 3.892, -10.845], [-6.169, 7.445, -10.298], [-1.488, 7.311, -10.298], [-3.63, 10.941, -10.329], [-4.894, 5.425, -10.014], [0.794, 6.432, -9.632], [-6.052, 8.539, -8.075], [-2.004, 8.448, -8.08], [-2.158, 2.614, -8.057], [-4.006, 9.916, -8.078], [0.007, 4.366, -8.15], [-4.049, 4.302, -7.988], [-4.01, 5.671, -6.015], [-2.005, 7.088, -6.015], [0.0, 0.0, -6.015], [-6.015, 7.088, -6.015], [0.0, 5.671, -6.015], [-2.005, 1.418, -6.015], [-2.005, 8.506, -4.01], [-4.01, 4.253, -4.01], [2.005, 2.835, -4.01], [-4.01, 9.924, -4.01], [-2.005, 2.835, -4.01], [0.0, 4.253, -4.01], [-4.01, 5.671, -2.005], [-2.005, 7.088, -2.005], [0.0, 0.0, -2.005], [-6.015, 7.088, -2.005], [0.0, 5.671, -2.005], [-2.005, 1.418, -2.005], [-2.005, 8.506, 0.0], [-4.01, 4.253, 0.0], [2.005, 2.835, 0.0], [-4.01, 9.924, 0.0], [-2.005, 2.835, 0.0], [0.0, 4.253, 0.0], [-4.01, 5.671, 2.005], [-2.005, 7.088, 2.005], [0.0, 0.0, 2.005], [-6.015, 7.088, 2.005], [0.0, 5.671, 2.005], [-2.005, 1.418, 2.005], [-2.005, 8.506, 4.01], [-4.01, 4.253, 4.01], [2.005, 2.835, 4.01], [-4.01, 9.924, 4.01], [-2.005, 2.835, 4.01], [0.0, 4.253, 4.01], [-4.01, 5.671, 6.015], [-2.005, 7.088, 6.015], [0.0, 0.0, 6.015], [-6.015, 7.088, 6.015], [0.0, 5.671, 6.015], [-2.005, 1.418, 6.015], [-3.959, 9.9, 7.995], [-0.021, 4.346, 8.106], [-3.959, 4.36, 8.065], [-2.042, 8.224, 8.113], [-5.991, 8.487, 8.102], [-2.01, 2.846, 8.084], [-0.45, 6.512, 9.51], [-3.544, 6.568, 9.505], [-4.169, 10.99, 10.218], [-5.967, 7.064, 10.217], [1.908, 7.141, 10.253], [-5.177, 3.949, 10.917], [0.058, 3.649, 11.368], [-2.033, 6.104, 11.531], [-4.353, 7.596, 13.048], [-4.097, 11.198, 13.458], [0.41, 7.47, 13.345], [1.045, 4.358, 14.654], [-5.12, 4.666, 14.361], [-0.774, 2.594, 14.842], [-4.917, 9.534, 16.256], [1.635, 6.52, 17.214], [-2.297, 5.009, 16.035], [-1.998, 8.887, 17.052], [-6.508, 6.885, 16.618], [-0.94, 6.901, 20.941], [-4.926, 5.537, 20.952], [-4.842, 9.629, 19.751], [-0.866, 2.764, 20.718], [-2.912, 8.046, 24.449], [-6.491, 6.883, 25.541], [1.432, 5.243, 24.022], [-2.681, 4.209, 25.13]]}}, {"contact_face": "(110)", "contact_strains_percent": [5.9, -5.3], "area_angstrom2": 91.0, "formula": "As56Ba27Ga53", "electron_barrier_eV": 0.61, "hole_barrier_eV": 0.61, "interface_energy_J_per_m2": -2.06, "rough_electron_barriers_at_the_semiconductors_upper_and_lower_faces_from_the_field_in_its_middle_eV": [0.47, 0.76], "k_mesh": [4, 2, 1], "largest_force_eV_per_angstrom": 0.052, "relaxation_settled": true, "thickest_mixed_layer_angstrom": 5.4, "contact_atoms": 27, "contact_atoms_over_3.6_angstrom_from_the_semiconductors": 4, "structure_from_the_learned_potential": {"lattice_angstrom": [[4.01, 5.671, 0.0], [-12.029, 5.671, 0.0], [-4.911, 3.429, 43.265]], "species": ["As", "As", "As", "Ga", "Ba", "Ba", "Ba", "Ba", "Ba", "As", "Ga", "As", "Ba", "As", "As", "As", "Ga", "Ga", "Ga", "Ga", "Ga", "Ga", "Ga", "Ga", "As", "As", "As", "As", "Ga", "As", "Ga", "As", "Ga", "As", "Ga", "As", "Ga", "As", "Ga", "As", "Ga", "As", "Ga", "As", "Ga", "As", "Ga", "As", "Ga", "As", "Ga", "As", "Ga", "As", "Ga", "As", "Ga", "As", "Ga", "As", "Ga", "As", "Ga", "As", "Ga", "As", "Ga", "As", "Ga", "As", "Ga", "As", "Ga", "As", "Ga", "As", "Ga", "As", "Ga", "As", "Ga", "As", "Ga", "As", "As", "As", "As", "Ga", "As", "Ga", "Ga", "Ga", "Ga", "As", "Ga", "Ga", "Ga", "As", "As", "As", "Ga", "Ga", "As", "Ga", "Ga", "Ga", "As", "Ba", "Ga", "Ba", "As", "Ba", "Ba", "Ba", "Ba", "Ga", "As", "As", "As", "As", "As", "Ba", "Ba", "Ba", "Ba", "Ba", "Ba", "Ba", "Ba", "Ba", "Ba", "Ba", "Ba", "Ba", "Ba", "Ba"], "cartesian_positions_angstrom": [[-11.064, 6.721, -15.36], [0.559, 5.316, -15.436], [-6.624, 8.151, -15.289], [-3.842, 8.576, -14.396], [-1.795, 2.126, -14.134], [-9.572, 8.8, -13.531], [-5.975, 5.764, -13.1], [-1.381, 6.709, -13.116], [-6.286, 10.364, -12.752], [-3.401, 4.181, -12.273], [-3.731, 8.695, -11.576], [2.204, 5.75, -11.546], [-0.637, 3.335, -10.845], [-5.87, 7.232, -10.286], [-10.044, 7.036, -10.295], [-1.997, 7.268, -10.09], [-7.942, 5.44, -10.209], [-3.853, 5.568, -10.181], [-8.092, 11.392, -9.834], [0.696, 6.549, -9.619], [-5.929, 8.445, -8.087], [-10.055, 8.436, -8.085], [-2.186, 2.68, -8.054], [-2.017, 8.538, -7.992], [-4.022, 4.289, -8.05], [-8.002, 4.301, -8.026], [0.031, 4.357, -8.087], [-8.016, 9.834, -8.022], [-8.019, 5.671, -6.015], [-6.015, 7.088, -6.015], [-4.01, 5.671, -6.015], [-2.005, 7.088, -6.015], [0.0, 0.0, -6.015], [-10.024, 7.088, -6.015], [0.0, 5.671, -6.015], [-2.005, 1.418, -6.015], [-6.015, 8.506, -4.01], [-8.019, 4.253, -4.01], [-6.015, 2.835, -4.01], [-4.01, 4.253, -4.01], [2.005, 2.835, -4.01], [-8.019, 9.924, -4.01], [-2.005, 2.835, -4.01], [0.0, 4.253, -4.01], [-8.019, 5.671, -2.005], [-6.015, 7.088, -2.005], [-4.01, 5.671, -2.005], [-2.005, 7.088, -2.005], [-12.029, 5.671, -2.005], [-10.024, 7.088, -2.005], [0.0, 5.671, -2.005], [-2.005, 1.418, -2.005], [-6.015, 8.506, 0.0], [-8.019, 4.253, 0.0], [-6.015, 2.835, 0.0], [-4.01, 4.253, 0.0], [2.005, 2.835, 0.0], [-8.019, 9.924, 0.0], [-2.005, 2.835, 0.0], [0.0, 4.253, 0.0], [-8.019, 5.671, 2.005], [-6.015, 7.088, 2.005], [-4.01, 5.671, 2.005], [-2.005, 7.088, 2.005], [0.0, 0.0, 2.005], [-10.024, 7.088, 2.005], [0.0, 5.671, 2.005], [-2.005, 1.418, 2.005], [-6.015, 8.506, 4.01], [-8.019, 4.253, 4.01], [-6.015, 2.835, 4.01], [-4.01, 4.253, 4.01], [-10.024, 8.506, 4.01], [-8.019, 9.924, 4.01], [-2.005, 2.835, 4.01], [0.0, 4.253, 4.01], [-8.019, 5.671, 6.015], [-6.015, 7.088, 6.015], [-4.01, 5.671, 6.015], [-2.005, 7.088, 6.015], [0.0, 0.0, 6.015], [-10.024, 7.088, 6.015], [0.0, 5.671, 6.015], [-2.005, 1.418, 6.015], [0.008, 4.228, 7.932], [-4.029, 4.23, 7.998], [-7.996, 4.204, 8.044], [-9.99, 8.535, 7.925], [-8.035, 9.971, 8.105], [-2.028, 2.829, 8.058], [-6.037, 8.509, 8.075], [-1.978, 8.4, 8.082], [0.095, 5.46, 10.014], [-10.032, 7.115, 9.87], [-4.195, 5.538, 10.043], [-7.945, 5.561, 10.072], [-8.044, 11.413, 10.153], [-1.91, 6.997, 10.158], [-1.99, 1.618, 10.247], [-6.034, 7.166, 10.166], [0.565, 3.06, 11.177], [-5.564, 3.358, 11.665], [-7.794, 4.308, 12.253], [-3.478, 5.116, 12.396], [-2.013, 3.084, 12.526], [-5.112, 7.788, 12.594], [-7.838, 10.863, 12.554], [-8.534, 7.638, 12.733], [0.071, 1.902, 13.442], [0.956, 5.476, 13.187], [-4.351, 2.781, 13.764], [-6.088, 5.24, 14.986], [-6.278, 10.247, 15.177], [-2.447, 6.409, 15.269], [-2.17, 2.313, 16.049], [1.27, 2.47, 15.792], [-8.249, 7.648, 16.173], [0.321, 4.922, 16.416], [-3.793, 8.941, 16.903], [0.33, 1.093, 17.774], [-3.618, 4.738, 18.221], [-1.482, 7.838, 18.788], [-5.661, 7.094, 18.55], [-9.023, 5.604, 18.798], [2.74, 4.166, 18.412], [-0.856, 3.669, 19.17], [-7.579, 3.828, 22.516], [-7.561, 8.343, 22.507], [0.559, 1.357, 22.342], [0.524, 6.048, 22.775], [-3.606, 4.98, 21.793], [-9.632, 5.44, 26.046], [2.626, 4.313, 26.269], [-1.427, 3.135, 26.562], [-1.492, 7.918, 26.25], [-5.18, 6.549, 25.701]]}, "structure_relaxed_in_r2scan": {"lattice_angstrom": [[4.01, 5.671, 0.0], [-12.029, 5.671, 0.0], [-4.911, 3.6, 43.331]], "species": ["As", "As", "As", "Ga", "Ba", "Ba", "Ba", "Ba", "Ba", "As", "Ga", "As", "Ba", "As", "As", "As", "Ga", "Ga", "Ga", "Ga", "Ga", "Ga", "Ga", "Ga", "As", "As", "As", "As", "Ga", "As", "Ga", "As", "Ga", "As", "Ga", "As", "Ga", "As", "Ga", "As", "Ga", "As", "Ga", "As", "Ga", "As", "Ga", "As", "Ga", "As", "Ga", "As", "Ga", "As", "Ga", "As", "Ga", "As", "Ga", "As", "Ga", "As", "Ga", "As", "Ga", "As", "Ga", "As", "Ga", "As", "Ga", "As", "Ga", "As", "Ga", "As", "Ga", "As", "Ga", "As", "Ga", "As", "Ga", "As", "As", "As", "As", "Ga", "As", "Ga", "Ga", "Ga", "Ga", "As", "Ga", "Ga", "Ga", "As", "As", "As", "Ga", "Ga", "As", "Ga", "Ga", "Ga", "As", "Ba", "Ga", "Ba", "As", "Ba", "Ba", "Ba", "Ba", "Ga", "As", "As", "As", "As", "As", "Ba", "Ba", "Ba", "Ba", "Ba", "Ba", "Ba", "Ba", "Ba", "Ba", "Ba", "Ba", "Ba", "Ba", "Ba"], "cartesian_positions_angstrom": [[-11.109, 6.686, -15.203], [0.504, 5.287, -15.512], [-6.568, 8.156, -15.143], [-4.034, 8.532, -14.248], [-1.898, 2.123, -14.144], [-9.629, 8.837, -13.512], [-6.111, 5.706, -12.977], [-1.409, 6.74, -13.116], [-6.528, 10.41, -12.438], [-3.434, 4.236, -12.29], [-3.91, 8.649, -11.499], [2.122, 5.76, -11.547], [-0.571, 3.466, -10.881], [-5.901, 7.18, -10.205], [-10.053, 7.115, -10.243], [-2.08, 7.344, -10.125], [-8.05, 5.495, -10.141], [-3.856, 5.564, -10.155], [-8.36, 11.842, -9.552], [0.617, 6.625, -9.65], [-5.958, 8.483, -8.064], [-10.017, 8.496, -8.08], [-1.992, 2.558, -8.125], [-1.97, 8.564, -8.0], [-3.91, 4.242, -8.037], [-7.992, 4.292, -7.989], [0.034, 4.345, -8.061], [-8.002, 9.915, -8.041], [-8.019, 5.671, -6.015], [-6.015, 7.088, -6.015], [-4.01, 5.671, -6.015], [-2.005, 7.088, -6.015], [0.0, 0.0, -6.015], [-10.024, 7.088, -6.015], [0.0, 5.671, -6.015], [-2.005, 1.418, -6.015], [-6.015, 8.506, -4.01], [-8.019, 4.253, -4.01], [-6.015, 2.835, -4.01], [-4.01, 4.253, -4.01], [2.005, 2.835, -4.01], [-8.019, 9.924, -4.01], [-2.005, 2.835, -4.01], [0.0, 4.253, -4.01], [-8.019, 5.671, -2.005], [-6.015, 7.088, -2.005], [-4.01, 5.671, -2.005], [-2.005, 7.088, -2.005], [-12.029, 5.671, -2.005], [-10.024, 7.088, -2.005], [0.0, 5.671, -2.005], [-2.005, 1.418, -2.005], [-6.015, 8.506, 0.0], [-8.019, 4.253, 0.0], [-6.015, 2.835, 0.0], [-4.01, 4.253, 0.0], [2.005, 2.835, 0.0], [-8.019, 9.924, 0.0], [-2.005, 2.835, 0.0], [0.0, 4.253, 0.0], [-8.019, 5.671, 2.005], [-6.015, 7.088, 2.005], [-4.01, 5.671, 2.005], [-2.005, 7.088, 2.005], [0.0, 0.0, 2.005], [-10.024, 7.088, 2.005], [0.0, 5.671, 2.005], [-2.005, 1.418, 2.005], [-6.015, 8.506, 4.01], [-8.019, 4.253, 4.01], [-6.015, 2.835, 4.01], [-4.01, 4.253, 4.01], [-10.024, 8.506, 4.01], [-8.019, 9.924, 4.01], [-2.005, 2.835, 4.01], [0.0, 4.253, 4.01], [-8.019, 5.671, 6.015], [-6.015, 7.088, 6.015], [-4.01, 5.671, 6.015], [-2.005, 7.088, 6.015], [0.0, 0.0, 6.015], [-10.024, 7.088, 6.015], [0.0, 5.671, 6.015], [-2.005, 1.418, 6.015], [-0.01, 4.214, 7.92], [-4.025, 4.249, 8.004], [-8.0, 4.211, 8.033], [-9.986, 8.547, 7.924], [-8.019, 9.983, 8.094], [-2.044, 2.818, 8.047], [-6.035, 8.5, 8.074], [-1.972, 8.43, 8.054], [0.108, 5.444, 10.006], [-10.011, 7.126, 9.872], [-4.135, 5.56, 10.077], [-7.931, 5.57, 10.06], [-8.039, 11.436, 10.144], [-1.914, 6.98, 10.09], [-2.041, 1.56, 10.201], [-6.015, 7.164, 10.165], [0.65, 3.096, 11.216], [-5.685, 3.196, 11.721], [-7.838, 4.296, 12.227], [-3.53, 5.063, 12.443], [-1.97, 3.076, 12.402], [-5.148, 7.792, 12.601], [-7.813, 10.846, 12.53], [-8.517, 7.643, 12.738], [0.06, 1.869, 13.441], [0.989, 5.485, 13.246], [-4.348, 2.796, 13.733], [-6.114, 5.261, 14.982], [-6.261, 10.247, 15.185], [-2.499, 6.47, 15.283], [-2.136, 2.41, 16.022], [1.263, 2.506, 15.778], [-8.275, 7.667, 16.122], [0.308, 4.973, 16.394], [-3.785, 8.98, 16.917], [0.324, 1.13, 17.71], [-3.584, 4.772, 18.187], [-1.418, 7.809, 18.694], [-5.648, 7.11, 18.553], [-9.026, 5.649, 18.802], [2.733, 4.224, 18.37], [-0.827, 3.678, 19.211], [-7.621, 3.783, 22.514], [-7.665, 8.385, 22.579], [0.454, 1.334, 22.345], [0.426, 6.028, 23.004], [-3.663, 4.907, 21.635], [-9.716, 5.455, 25.992], [2.644, 4.192, 26.635], [-1.525, 3.19, 26.741], [-1.498, 8.021, 26.464], [-5.148, 6.555, 25.769]]}}], "notes_on_the_results": {"notes": ["in cell 1 the two interfaces together are rich in the semiconductor's anions, as the search could choose among a face's endings and add atoms; a real contact with fewer to draw on could have another barrier", "in all of its cells the two crystals have mixed, so the interface isn't abrupt: the barrier there is that of the mixed layer found, and not of the contact's own crystal and face, and the interface energy includes the heat of that reaction, as far as this thin cell and short search let it go", "the search could add or remove atoms at the chemical potentials given, as if from a reservoir, and the interface energy includes what that gained; had the two crystals been their only source, with pure elements left over, the same cells would give −1.96 J/m², or less if those elements reacted in turn", "the calculated gap is 0.2 to 0.4 eV narrower than the measured one"]}, "run_times": ["structure search with the learned potential PET-MAD, 2 runs (96 to 136 atoms): 337 to 432 s each on 16 vCPUs (AMD EPYC).", "r²SCAN relaxation in our DFT code, 2 runs (96 to 136 atoms): 237 to 330 s each on 16 vCPUs (AMD EPYC).", "r²SCAN single point in our DFT code (96 atoms): 725 s on 16 vCPUs (AMD EPYC).", "r²SCAN single point in our DFT code (136 atoms): 125 s on 60 vCPUs (AMD EPYC)."]}